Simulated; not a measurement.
{"formula": "Cu2MgO4", "space_group": "P3m1", "property": "band gap", "method": {"name": "HSE06, without phonons or spin–orbit coupling", "program": "dft", "known_error": "In our tests HSE06 and r²SCAN disagreed on which magnets are half-metals, as on Co₂MnSi and Co₂FeSi, and we have no test of one spin's gap against measurement."}, "notes": ["HSE06 exaggerates a metal's splitting of the spins, and can make a half-metal of one that really has no such gap, or no moments.", "The calculation keeps the crystal's symmetry, so it could miss a gap that needs orbitals or charges to order, or atoms to pair.", "The remaining notes are on the crystal's structure and ground state.", "Without a U, r²SCAN can turn an insulating oxide or halide with moments into a metal.", "r²SCAN can give a metal moments that are too large, or that the real one lacks, and can choose the wrong order."], "caution": "The crystal's structure or ground state is in some doubt; see the notes after the results.", "structure": {"cell": {"a": 5.862, "c": 14.287}, "sites": [["Cu", "1a", 0, 0, 0], ["Cu", "1a", 0, 0, 0.3801], ["Cu", "1b", "1/3", "2/3", 0.6681], ["Cu", "3d", 0.1671, 0.8329, 0.2137], ["Cu", "3d", 0.5009, 0.4991, 0.8808], ["Cu", "3d", 0.8339, 0.1661, 0.548], ["Mg", "1a", 0, 0, 0.7618], ["Mg", "1b", "1/3", "2/3", 0.0504], ["Mg", "1b", "1/3", "2/3", 0.4259], ["Mg", "1c", "2/3", "1/3", 0.0941], ["Mg", "1c", "2/3", "1/3", 0.3361], ["Mg", "1c", "2/3", "1/3", 0.7159], ["O", "1a", 0, 0, 0.1347], ["O", "1a", 0, 0, 0.6216], ["O", "1b", "1/3", "2/3", 0.2882], ["O", "1b", "1/3", "2/3", 0.8038], ["O", "1c", "2/3", "1/3", 0.4752], ["O", "1c", "2/3", "1/3", 0.9547], ["O", "3d", 0.1503, 0.8497, 0.4687], ["O", "3d", 0.1781, 0.8219, 0.9574], ["O", "3d", 0.4876, 0.5124, 0.1392], ["O", "3d", 0.5105, 0.4895, 0.6245], ["O", "3d", 0.8195, 0.1805, 0.8056], ["O", "3d", 0.85, 0.15, 0.2936]], "relaxed_in": "r²SCAN", "starting_structure": "a calculated one from the Materials Project"}, "values": {"band_gap_eV": 0.0, "gap_of_one_spin_eV": 1.73}, "ground_state": {"method": "r²SCAN", "program": "dft", "energy_above_hull_meV_per_atom": 60, "band_gap_eV": 0.0, "magnetic_order": "ferrimagnetic", "kind_of_order_is_decided_in_this_method": false}, "notes_on_the_results": {"notes": ["It is a half-metal in HSE06: the minority spin has a gap of 1.73 eV, with the Fermi level about 0.5 eV above the gap's lower edge.", "In r²SCAN it is a half-metal too.", "The remaining notes are on the crystal's structure and ground state.", "Another structure of this formula, one from the Materials Project in space group I4_1/a, lies 49 meV per atom below the crystal.", "The magnetic order is undecided, since the lowest states are too close to rank with confidence."]}, "run_times": {"this_property": ["HSE06 single point with band energies (42 atoms, 36 k-points, bands at 4 k-points, spin-polarised): 9.7 min on 32 vCPUs (Intel Xeon).", "PBEsol+U single point, 6 runs (42 atoms, 9 k-points, spin-polarised): 39 s to 1.8 min each on 4 vCPUs (Intel Xeon), summing to 7.9 min.", "PBEsol+U search for the lowest filling of the orbitals (42 atoms, 9 k-points, spin-polarised, light settings): 5.2 min on 4 vCPUs (Intel Xeon).", "HSE06 single point with band energies (42 atoms, 36 k-points, bands at 4 k-points, spin-polarised): 3.7 min on 32 vCPUs (Intel Xeon).", "Together these used 8.0 vCPU-hours."]}}